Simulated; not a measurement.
{"formula": "BaCa4Se5", "space_group": "C2/m", "property": "lattice thermal conductivity", "of": {"temperature_K": 300}, "method": {"name": "the phonons' Boltzmann equation with three-phonon, four-phonon and isotope scattering, and wave-like tunnelling between branches, on forces from r²SCAN+rVV10", "program": "The DFT code, phono3py 4.13 and FourPhonon 1.3, with our own scripts for the force constants", "known_error": "In our test of r²SCAN near 300 K on 44 crystals that are bonded in three dimensions, it lay typically 13% above single crystals' measured values and 50% above polycrystals', and one in ten was off by a factor of 2."}, "notes": ["Ba and Ca are ordered here on sites with like surroundings, over which a real sample may mix them at random. The conductivity is the ordered model's. Scattering by disorder is left out, so the disordered alloy's may be several times lower, above all where it mixes unlike masses.", "The conductivity is a mean over directions, for the perfect lattice as it is at 0 K, whether or not that survives to this temperature.", "The force constants were fitted to the forces in 142 randomly displaced supercells, with Born charges found by perturbation theory with r²SCAN.", "The strongest bonds set the cubic forces' share, which says little of a loosely held atom.", "The carriers' medians are weighted by the heat that each mode carries, and that of the free path needn't be the product of the other two. These medians follow whichever modes still carry the heat, so more scattering can raise them.", "Branches are counted from the lowest at each wavevector.", "The phonons' mesh has 1,050 wavevectors, and a listed mode's share of the heat is that of all its equivalent wavevectors together. The modes nearest Γ also stand for the longer waves that the mesh misses, so their shares, and those of the lowest frequencies, depend on the mesh.", "Tunnelling between branches is in the conductivity, and is left out of the shares of the heat and of the medians.", "An element's sites are numbered in the order in which the structure lists them.", "Wavevectors q are in the reciprocal axes of the conventional cell.", "The remaining notes are on the crystal's structure and ground state.", "The gap in r²SCAN+rVV10 is typically 20 to 30% too narrow, by our tests."], "structure": {"cell": {"a": 14.204, "b": 4.271, "c": 10.528, "beta": 119.5}, "sites": [["Ba", "2a", 0, 0, 0], ["Ca", "4i", 0.2003, 0, 0.7922], ["Ca", "4i", 0.4026, 0, 0.5984], ["Se", "2c", 0, 0, 0.5], ["Se", "4i", 0.2058, 0, 0.3143], ["Se", "4i", 0.3904, 0, 0.1106]], "relaxed_in": "r²SCAN+rVV10", "starting_structure": "a calculated one from the Alexandria database"}, "values": {"conductivity_W_per_m_K": 4.3, "conductivity_by_axis_W_per_m_K": {"a": 4.0, "b": 5.4, "c": 3.9}, "principal_conductivities_W_per_m_K": [3.2, 4.2, 5.4], "isotopically_pure_conductivity_W_per_m_K": 4.4, "conductivity_in_100_nm_grains_W_per_m_K": 2.9, "conductivity_by_axis_within_one_100_nm_grain_W_per_m_K": {"a": 2.7, "b": 3.6, "c": 2.5}, "frequency_below_which_heat_is_carried_in_100_nm_grains_cm-1": {"50%": 69, "90%": 135}, "percent_of_heat_by_the_lowest_three_branches_in_100_nm_grains": 53, "lattice_thermal_diffusivity_mm2_per_s": 3.0, "isochoric_heat_capacity_MJ_per_m3_K": 1.43, "heat_carriers": {"median_free_path_nm": 29, "median_speed_km_per_s": 2.2, "median_lifetime_ps": 12, "percent_of_heat_capacity_that_carries_half_the_heat": 1.8}, "frequency_below_which_heat_is_carried_cm-1": {"50%": 52, "90%": 120}, "percent_of_heat_by_frequency_cm-1": {"0 to 20": 16, "20 to 40": 21, "40 to 60": 20, "60 to 80": 15, "80 to 100": 11, "100 to 120": 7, "120 to 140": 4, "140 to 160": 2, "over 160": 4}, "percent_of_heat_by_branch": {"1": 33, "2": 18, "3": 15, "4": 5, "5": 5, "6": 3, "7 to 30": 20}, "modes_that_carry_the_most_heat": [{"branch": 1, "at": "q = (0, 1/15, 0)", "equivalent_wavevectors": 2, "frequency_cm-1": 13, "speed_km_per_s": 2.4, "lifetime_ps": 500, "percent_of_heat": 3.9}, {"branch": 2, "at": "q = (1/5, 1/15, −1/7)", "equivalent_wavevectors": 4, "frequency_cm-1": 18, "speed_km_per_s": 2.4, "lifetime_ps": 300, "percent_of_heat": 3.6}, {"branch": 1, "at": "q = (1/5, 1/15, −1/7)", "equivalent_wavevectors": 4, "frequency_cm-1": 18, "speed_km_per_s": 2.3, "lifetime_ps": 220, "percent_of_heat": 2.6}, {"branch": 1, "at": "q = (1/5, 0, −1/7)", "equivalent_wavevectors": 2, "frequency_cm-1": 13, "speed_km_per_s": 2.4, "lifetime_ps": 320, "percent_of_heat": 2.3}, {"branch": 3, "at": "q = (0, 1/15, 0)", "equivalent_wavevectors": 2, "frequency_cm-1": 24, "speed_km_per_s": 4.6, "lifetime_ps": 35, "percent_of_heat": 1.0}, {"branch": 1, "at": "q = (1/5, 2/15, −1/7)", "equivalent_wavevectors": 4, "frequency_cm-1": 27, "speed_km_per_s": 2.2, "lifetime_ps": 110, "percent_of_heat": 0.9}, {"branch": 3, "at": "q = (0, 1/15, 1/7)", "equivalent_wavevectors": 4, "frequency_cm-1": 33, "speed_km_per_s": 4.5, "lifetime_ps": 22, "percent_of_heat": 0.9}, {"branch": 3, "at": "q = (1/5, 0, −1/7)", "equivalent_wavevectors": 2, "frequency_cm-1": 25, "speed_km_per_s": 4.6, "lifetime_ps": 34, "percent_of_heat": 0.9}], "heat_capacity_weighted_anharmonic_linewidth_percent_of_frequency": 1.2, "cubic_forces_at_classical_thermal_displacements_percent_of_harmonic": 18, "four_phonon_percent_of_heat_carrying_phonons_scattering": 8, "tunnelling_percent_of_conductivity": 4}, "ground_state": {"method": "r²SCAN+rVV10", "program": "dft", "energy_above_hull_meV_per_atom": 38, "magnetic_order": "none"}, "notes_on_the_results": {"notes": ["The direction of the lowest principal value lies 27° from the normal to a and b.", "The conductivity would be 10% higher without four-phonon scattering, and unchanged in the relaxation-time approximation.", "Our own correction for the longest sound waves, which phono3py's mesh samples poorly, gives 9% of the conductivity.", "The grains' walls are taken to scatter every phonon. The conductivity in grains includes 0.17 W/(m K) of tunnelling, which was calculated again with the walls' scattering added to the modes' widths. The values by axis within one grain include tunnelling.", "Tunnelling isn't calculated again for the mean values without four-phonon scattering and with one isotope of each element, but is held at 0.17 W/(m K).", "By the fitted force constants, the lowest optical mode at Γ is 70 cm⁻¹, moving the atoms mostly along b, with 46% of its kinetic energy on Se (19% on Se2 and 16% on Se1), 42% on Ba and 12% on Ca (12% on Ca2); and the lowest mode of the waves that double the cell, at q = (0, 0, 1/2), is 42 cm⁻¹, moving the atoms mostly along b, with 45% of its kinetic energy on Ba, 42% on Se (35% on Se3) and 13% on Ca (11% on Ca1). A mode can be low because its atoms are heavy, so these shares needn't show which atom is held most loosely.", "A separate calculation of its harmonic spectrum, by frozen waves, found no imaginary mode at its own wavevectors."]}, "run_times": {"this_property": ["Drawing of randomly displaced supercells: 1 s on 4 vCPUs (AMD EPYC).", "r²SCAN+rVV10 single point, 146 runs: from 7 s (30 atoms, 2×2×2 k-mesh) to 31 s (50 atoms, 18 k-points) on 16 vCPUs (AMD EPYC), summing to 32 min.", "r²SCAN DFPT permittivity and Born charges with their ground state (10 atoms, 81 k-points, further k-points of its own for the field's response): 25 s on 16 vCPUs (AMD EPYC).", "phono3py and FourPhonon, phonon Boltzmann transport with three-phonon scattering and randomly sampled four-phonon processes, after a fit of force constants to given forces (10 atoms, 1,050 three-phonon q-points): 6.8 min on 16 vCPUs (AMD EPYC).", "Together these used 11 vCPU-hours."]}}